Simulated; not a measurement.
{"material": "amorphous Ta₆₈Zr₁₈Al₁₄ oxide", "nominal_atomic_percent": {"Al": 4.28, "O": 69.42, "Ta": 20.8, "Zr": 5.5}, "how_its_cells_were_made": "The learned potential PET-MAD-S 1.6 cooled 6 melts of about 100 atoms (starting temperature 4100 to 4500 K) at 90 to 99 K/ps, with its pressure corrected to DFT's, to 45% of their starting temperature, and then to 300 K in a few ps. VASP, in r²SCAN+rVV10 without spin, then relaxed each glass's atoms and volume at 0 K. Springs kept the hot anions from pairing. So fast a quench leaves more disorder than a real glass has, and the composition may really crystallise or unmix.", "cell": "Number 3 of 6. One cell's values scatter about the glass's.", "atoms_in_the_cell": {"Al": 4, "O": 71, "Ta": 22, "Zr": 5}, "structure": {"method": "A learned potential's quench, last relaxed in r²SCAN+rVV10 by our DFT code.", "cubic_cell_side_angstrom": 11.078, "positions_angstrom": {"Al": [[7.43, 6.09, 4.17], [0.04, 5.06, 8.49], [10.16, 2.59, 6.34], [4.37, 10.49, 9.0]], "O": [[5.54, 7.95, 0.45], [9.26, 1.26, 5.74], [0.24, 10.62, 8.33], [1.59, 4.44, 7.61], [2.37, 8.1, 0.83], [9.16, 8.02, 7.57], [3.9, 4.23, 10.06], [11.06, 8.49, 3.04], [1.03, 10.31, 10.9], [7.62, 9.75, 1.87], [7.45, 4.38, 3.53], [7.68, 6.13, 5.97], [9.01, 7.29, 1.49], [3.8, 2.06, 0.74], [1.22, 5.27, 9.9], [2.71, 5.31, 4.97], [7.94, 2.31, 9.47], [4.01, 10.31, 10.9], [4.57, 0.18, 4.94], [9.44, 9.54, 5.27], [0.0, 6.38, 0.74], [10.58, 8.17, 9.96], [10.48, 3.66, 9.51], [9.04, 7.05, 4.16], [5.05, 10.5, 2.38], [8.36, 1.73, 2.09], [1.95, 4.19, 0.94], [7.18, 9.36, 6.61], [4.42, 5.01, 7.43], [0.17, 3.47, 5.23], [2.71, 0.14, 9.0], [2.55, 6.91, 7.58], [5.56, 2.69, 5.84], [10.91, 6.01, 6.96], [3.75, 8.75, 8.95], [9.55, 5.85, 8.99], [4.1, 8.07, 3.33], [6.4, 7.23, 8.27], [0.26, 2.12, 7.53], [6.71, 7.02, 2.82], [9.21, 3.73, 7.28], [6.69, 0.62, 0.18], [3.23, 6.65, 10.08], [2.18, 10.44, 3.11], [5.54, 5.55, 4.79], [4.92, 7.52, 6.29], [8.45, 4.98, 10.95], [9.7, 4.99, 2.5], [0.44, 8.44, 5.87], [5.86, 1.98, 2.83], [4.13, 4.06, 2.9], [5.22, 1.07, 8.8], [4.35, 10.25, 7.2], [3.23, 1.75, 6.99], [0.9, 1.61, 1.05], [7.28, 0.04, 4.04], [10.06, 2.99, 0.9], [6.93, 0.69, 7.06], [9.67, 11.06, 0.26], [1.24, 0.11, 5.87], [7.94, 7.9, 10.44], [3.83, 5.85, 1.3], [1.64, 6.26, 2.57], [0.13, 6.21, 4.6], [6.88, 4.73, 8.21], [8.56, 10.41, 9.06], [6.14, 9.87, 9.21], [6.18, 3.9, 0.94], [2.82, 9.09, 5.33], [1.66, 2.22, 9.83], [10.57, 0.27, 3.23]], "Ta": [[7.53, 8.74, 8.3], [3.8, 9.9, 3.75], [7.22, 8.06, 1.37], [1.97, 6.17, 0.59], [3.5, 8.44, 6.95], [10.16, 1.1, 1.65], [1.05, 4.99, 5.73], [8.44, 4.07, 8.95], [4.95, 1.05, 6.6], [8.11, 10.88, 5.64], [10.63, 6.66, 2.78], [10.59, 10.04, 9.9], [7.02, 0.62, 9.4], [9.95, 7.54, 5.89], [1.56, 0.86, 7.51], [3.87, 8.39, 10.84], [3.06, 5.28, 8.65], [6.63, 0.44, 2.16], [6.04, 5.96, 6.88], [4.34, 3.84, 0.85], [9.45, 6.76, 10.68], [0.64, 3.29, 10.94]], "Zr": [[3.67, 6.11, 3.38], [0.51, 9.94, 4.37], [2.48, 0.69, 10.98], [8.27, 3.87, 1.65], [5.67, 3.54, 4.08]]}}, "density": {"method": "The volume that VASP's r²SCAN+rVV10 gave after the learned potential's quench.", "known_error": "It was 4% from the measured density (root mean square) in 45 oxide glasses and dense films.", "g_per_cm3": 6.94}, "thermal_conductivity": {"method": "Calculated by the harmonic theory of Allen and Feldman, in r²SCAN+rVV10 without spin, by our plane-wave PAW DFT code. That relaxed the cell's atoms again at its volume, to 0.003 eV/Å, and found its force constants by perturbation theory, at 500 eV and Γ. They were interpolated to 4×4×4 wavevectors, with the long-ranged forces of the Born charges. A mode's diffusivity sums its couplings to the others by the heat flux, and we gave that sum's delta function a Gaussian's standard deviation of 1.1 meV, which is four spacings of the lower half of the modes. The modes have Bose–Einstein statistics, and the structure is frozen at every temperature. Anharmonicity, the long free paths of sound waves, any electrons' heat and a film's interfaces are left out.", "known_error": "It usually reads low, and it failed its check on films. For about 55 bulk oxide glasses at room temperature, it gave a median 0.8 of the measured value, and 0.65 to 1.1 for eight in ten. About a quarter of those were measured as diffusivities, which we multiplied by our own heat capacities. For 19 oxide and nitride films the median was 0.8 too, but that range was 0.5 to 1.6, and it predicted the changes between one laboratory's films no better than assuming none. In–Zn and In–Ga–Zn oxides read 0.45 to 0.75, and no oxide of Hf or Zr could be checked. Other temperatures are nearly unchecked, and the cold values can be much lower still, as Si₃N₄'s was at 100 K.", "at_300_k_w_per_m_k": 0.718, "along_x_y_and_z_at_300_k_w_per_m_k": [0.723, 0.702, 0.73], "by_temperature_w_per_m_k": {"100 K": 0.361, "150 K": 0.493, "200 K": 0.591, "250 K": 0.664, "300 K": 0.718, "400 K": 0.79, "500 K": 0.831, "600 K": 0.857}}, "dielectric_response": {"method": "Perturbation theory in r²SCAN+rVV10 by our DFT code, on a shifted 2×2×2 mesh, with the ions' part from the harmonic modes at Γ. One soft mode can dominate that part in a cell.", "known_error": "These weren't themselves checked against measurements. In 356 oxide cells both constants were a median 2% above those of a method in VASP, whose static constant erred by about 25% against measured oxides. That one was 1.6 to 1.8 times too high for five of nine films with much La or Zr, and only 0.4 to 0.6 of the four highest measured constants, those of Nb₂O₅, SrTa₂O₆, LaLuO₃ and a bismuth borate.", "electronic_dielectric_constant": 4.21, "static_dielectric_constant": 20.1, "mean_born_charges_e": {"Al": 3.2, "O": -2.42, "Ta": 5.94, "Zr": 5.67}}, "run_times": ["r²SCAN+rVV10 relaxation, perturbation theory with a field and Allen–Feldman sums in our DFT code (102 atoms): 585 s on 16 vCPUs (AMD EPYC)."]}